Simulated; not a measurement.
{"formula": "Zr5V5Si6", "space_group": "Amm2", "property": "relaxed structure and formation energy", "method": {"name": "r²SCAN", "program": "dft", "known_error": "On magnetic metals in our tests, it missed measured formation enthalpies by 0.08 eV per atom and volumes by 2% on average. Its competing phases and elements may have used any of our builds. Put on one zero, their energies agreed within 0.13 meV per atom in nine of ten, but about one magnetic run in fifty ended in another state."}, "notes": ["A learned potential took the relaxation's first steps, and DFT finished it. No distortion of lower symmetry was looked for, except any that an order of spins or orbitals brings, so the crystal may be unstable against one.", "The hull is built from a list of measured and predicted phases of these elements, in the same method. Most of those were relaxed by a learned potential and then loosely by DFT, which in a few left the potential's cell as it was.", "In our tests the cohesive energies of 22 transition metals missed by 0.4 eV per atom on average, and a compound carries its elements' errors in proportion.", "The states at the Fermi level are averaged over about 0.1 eV.", "A label such as Zr1 counts that element's sites, in the structure's order.", "The formation energy is relative to ω-Zr (lower in r²SCAN than its usual form), bcc V and diamond Si.", "Our list of phases has no other structure of this formula, so none was compared.", "The relaxed crystal is itself among the listed phases, one from the Materials Project.", "r²SCAN can give a metal moments that are too large, or that the real one lacks, and can choose the wrong order."], "structure": {"cell": {"a": 5.105, "b": 12.942, "c": 7.713}, "sites": [["Zr", "2a", 0, 0, 0], ["Zr", "4d", 0, 0.1198, 0.3815], ["Zr", "4e", 0.5, 0.1227, 0.1381], ["V", "2b", 0.5, 0, 0.5311], ["V", "8f", 0.2507, 0.1679, 0.7621], ["Si", "2a", 0, 0, 0.6608], ["Si", "2b", 0.5, 0, 0.8519], ["Si", "4d", 0, 0.2031, 0.0589], ["Si", "4e", 0.5, 0.1952, 0.4658]], "relaxed_in": "r²SCAN", "before_relaxation": {"source": "a calculated one from the Alexandria database", "space_group": "Amm2", "cell": {"a": 5.119, "b": 12.971, "c": 7.734}, "sites": [["Zr", "2a", 0, 0, 0], ["Zr", "4d", 0, 0.1192, 0.3804], ["Zr", "4e", 0.5, 0.1224, 0.1378], ["V", "2b", 0.5, 0, 0.5305], ["V", "8f", 0.2509, 0.1676, 0.7606], ["Si", "2a", 0, 0, 0.6602], ["Si", "2b", 0.5, 0, 0.8508], ["Si", "4d", 0, 0.2033, 0.0577], ["Si", "4e", 0.5, 0.1953, 0.465]]}}, "values": {"formation_energy_eV_per_atom": -0.737, "energy_above_hull_meV_per_atom": 90, "cohesive_energy_eV_per_atom": 5.73, "band_gap_eV": 0.0, "states_at_fermi_level_per_eV_per_atom": 0.56, "unenhanced_sommerfeld_coefficient_mJ_per_K2_per_mol_of_atoms": 1.33, "density_g_per_cm3": 5.73, "volume_Å3_per_atom": 15.92, "magnetic_order": "ferromagnetic", "kind_of_order_is_decided_in_this_method": true, "net_moment_μB_per_formula_unit": 1.27, "dimensions_of_bonding": 3, "is_polar": true, "nearest_neighbours_Å": {"V–Si": 2.48, "V–V": 2.54, "Zr–Si": 2.62}, "neighbours": {"Zr1": "5 Si (1 at 2.62, 2 at 2.67 and 2 at 2.80 Å), 4 V at 3.12 Å and 6 Zr (4 at 3.19 and 2 at 3.33 Å)", "Zr2": "5 Si at 2.65 to 2.81 Å, 4 Zr (1 at 3.10, 2 at 3.17 and 1 at 3.33 Å) and 6 V (2 at 3.17, 2 at 3.20 and 2 at 3.26 Å)", "Zr3": "5 Si (2 at 2.70, 1 at 2.72 and 2 at 2.82 Å), 5 V (2 at 3.14, 2 at 3.22 and 1 at 3.42 Å) and 5 Zr (2 at 3.17, 1 at 3.18 and 2 at 3.19 Å)", "V1": "5 Si (1 at 2.48, 2 at 2.58 and 2 at 2.74 Å), 4 V at 3.08 Å and 6 Zr (4 at 3.20 and 2 at 3.42 Å)", "V2": "3 V (1 at 2.54, 1 at 2.56 and 1 at 3.08 Å), 6 Si at 2.61 to 2.69 Å and 5 Zr at 3.12 to 3.26 Å", "Si1": "3 Zr (1 at 2.62 and 2 at 2.65 Å), 6 V (4 at 2.64 and 2 at 2.74 Å) and 2 Si at 2.95 Å", "Si2": "5 V (1 at 2.48 and 4 at 2.61 Å), 4 Zr (2 at 2.72 and 2 at 2.80 Å) and 2 Si at 2.95 Å", "Si3": "4 V (2 at 2.62 and 2 at 2.66 Å), 5 Zr (2 at 2.67, 1 at 2.71 and 2 at 2.82 Å) and 2 Si at 2.96 Å", "Si4": "5 V (1 at 2.58, 2 at 2.64 and 2 at 2.69 Å), 4 Zr (2 at 2.70 and 2 at 2.81 Å) and 2 Si at 2.96 Å"}, "lowest_mixture_of_other_formulas": [{"formula": "ZrVSi", "space_group": "P4/nmm", "share_of_atoms": 0.656, "formation_energy_eV_per_atom": -0.81, "structure_is_from": "the Materials Project"}, {"formula": "Zr2V3Si4", "space_group": "P2_1/c", "share_of_atoms": 0.281, "formation_energy_eV_per_atom": -0.834, "structure_is_from": "Alexandria"}, {"formula": "ZrSi", "space_group": "Cmcm", "share_of_atoms": 0.062, "formation_energy_eV_per_atom": -0.98, "structure_is_from": "the Materials Project"}], "energy_above_that_mixture_meV_per_atom": 90}, "run_times": {"relaxation_and_ground_state": ["The learned potential PET-OMat, first guess at the structure, which DFT may not use (16 atoms): 10 s on 4 vCPUs (AMD EPYC).", "r²SCAN single point, 2 runs (16 atoms): 26 s (45 k-points, spin-polarised) and 42 s (168 k-points, light settings) on 4 vCPUs (Intel Xeon).", "r²SCAN single point, 14 runs (spin-polarised): from 10 s (16 atoms, 192 k-points, light settings) to 4.8 min (64 atoms, 96 k-points) on 16 vCPUs, summing to 15 min.", "r²SCAN relaxation, 2 runs (spin-polarised, 5 steps): 45 s (16 atoms, 160 k-points) and 2.8 min (64 atoms, 42 k-points) on 16 vCPUs.", "r²SCAN single point with band energies (16 atoms, 384 k-points, bands at 166 k-points, spin-polarised): 97 s on 16 vCPUs (Intel Xeon).", "Together these used 5.6 vCPU-hours."]}}